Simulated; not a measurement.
{"formula": "PmAgCr2O8", "space_group": "I-4m2", "property": "band gap", "method": {"name": "HSE06, without phonons or spin–orbit coupling", "program": "our DFT code", "known_error": "We have no test on chromates, and in our tests on 35 oxides of other early transition metals with wide gaps, HSE06 lay 1.0 eV above the measured edge of absorption on average."}, "notes": ["The chromate ion also absorbs light below this gap, by an excitation within the ion, so the gap is no edge of absorption.", "Real 4f levels can lie within the gap, and absorb light below it.", "The remaining notes are on the crystal's structure and ground state.", "Pm is calculated as trivalent, with its 4f electrons held in the core, so their moment and levels are left out. Its PAW file is pslibrary's, regenerated with an added f projector that was set by agreement with VASP."], "values": {"band_gap_eV": 2.63, "gap_type": "direct", "valence_top_at": "Γ", "conduction_bottom_at": "Γ", "least_direct_gap_eV": 2.63}, "structure": {"cell": {"a": 7.246, "c": 6.387}, "sites": [["Ag", "2a", 0, 0, 0], ["Pm", "2c", 0, 0.5, 0.25], ["Cr", "2b", 0, 0, 0.5], ["Cr", "2d", 0, 0.5, 0.75], ["O", "8i", 0.1841, 0, 0.6491], ["O", "8i", 0.323, 0, 0.0875]], "relaxed_in": "r²SCAN", "starting_structure": "a calculated one from the Alexandria database"}, "ground_state": {"method": "r²SCAN", "program": "our DFT code", "energy_above_hull_meV_per_atom": 0, "band_gap_eV": 1.5, "magnetic_order_without_4f_moments": "none"}, "run_times": {"this_property": ["Our DFT code, HSE06 single point (12 atoms, 4×4×4 k-mesh): 27 s on 16 vCPUs (Intel Xeon)."]}}